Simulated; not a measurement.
{"formula": "LiSrAgGeS4", "space_group": "I-4", "property": "relaxed structure and formation energy", "method": {"name": "r²SCAN", "program": "dft", "known_error": "On compounds other than oxides and halides in our tests, it missed measured formation enthalpies by 0.06 eV per atom and volumes by 1.6% on average. Its competing phases and elements may have used any of our builds. Put on one zero, their energies agreed within 0.13 meV per atom in nine of ten, but about one magnetic run in fifty ended in another state."}, "notes": ["A learned potential took the relaxation's first steps, and DFT finished it. No distortion of lower symmetry was looked for, except any that an order of spins or orbitals brings, so the crystal may be unstable against one.", "The hull is built from a list of measured and predicted phases of these elements, in the same method. Most of those were relaxed by a learned potential and then loosely by DFT, which in a few left the potential's cell as it was.", "In our tests the cohesive energies of 22 transition metals missed by 0.4 eV per atom on average, and a compound carries its elements' errors in proportion.", "Our list of phases has no other structure of this formula, so none was compared.", "r²SCAN puts Cu's and Ag's filled d levels too high, so such a compound's gap is typically 0.6 to 1.1 eV too narrow, and can close."], "values": {"formation_energy_eV_per_atom": -1.159, "energy_above_hull_meV_per_atom": 1, "cohesive_energy_eV_per_atom": 3.9, "band_gap_eV": 1.73, "gap_is_direct": true, "least_direct_gap_eV": 1.73, "density_g_per_cm3": 3.85, "volume_Å3_per_atom": 21.75, "magnetic_order": "none", "dimensions_of_bonding": 3, "is_polar": false, "nearest_neighbours_Å": {"Ge–S": 2.22, "Li–S": 2.45, "Ag–S": 2.59, "Sr–S": 3.16}, "neighbours": {"Li": "4 S at 2.45 Å [LiS₄, with angles of 95 and 147°]", "Ag": "4 S at 2.59 Å [AgS₄, with angles of 94 and 149°]", "Sr": "8 S (4 at 3.16 and 4 at 3.21 Å) [SrS₈ triangular dodecahedron]", "Ge": "4 S at 2.22 Å [GeS₄ tetrahedron]", "S": "1 Ge at 2.22 Å, 1 Li at 2.45 Å, 1 Ag at 2.59 Å and 2 Sr at 3.16 and 3.21 Å"}, "shortest_distances_of_other_pairs_Å": {"Li–Sr": 3.87, "Li–Ge": 3.87, "Ag–Sr": 3.87, "Ag–Ge": 3.87, "Li–Ag": 3.9, "Sr–Ge": 3.9}, "lowest_mixture_of_other_formulas": [{"formula": "SrAg2GeS4", "space_group": "I222", "share_of_atoms": 0.5, "formation_energy_eV_per_atom": -0.885, "structure_is_from": "OQMD"}, {"formula": "Li2SrGeS4", "space_group": "I-42m", "share_of_atoms": 0.5, "formation_energy_eV_per_atom": -1.436}], "energy_above_that_mixture_meV_per_atom": 1}, "structure": {"cell": {"a": 6.679, "c": 7.802}, "sites": [["Li", "2a", 0, 0, 0], ["Ag", "2b", 0, 0, 0.5], ["Sr", "2c", 0, 0.5, 0.25], ["Ge", "2d", 0, 0.5, 0.75], ["S", "8g", 0.1846, 0.2987, 0.9112]], "relaxed_in": "r²SCAN", "before_relaxation": {"source": "a calculated one from the Open Quantum Materials Database", "space_group": "I-4", "cell": {"a": 6.697, "c": 7.883}, "sites": [["Li", "2a", 0, 0, 0], ["Ag", "2b", 0, 0, 0.5], ["Sr", "2c", 0, 0.5, 0.25], ["Ge", "2d", 0, 0.5, 0.75], ["S", "8g", 0.186, 0.2976, 0.9112]]}}, "notes_on_the_results": {"notes": ["Through its 4 S, Li shares edges with 4 Sr, and corners with 4 Ag and 4 Ge. Through its 4 S, Ag shares edges with 4 Sr, and corners with 4 Li and 4 Ge. Through its 8 S, Sr shares edges with 4 Li, 4 Ag and 2 Ge, and corners with 8 Sr and 4 Ge. Through its 4 S, Ge shares edges with 2 Sr, and corners with 4 Li, 4 Ag and 4 Sr.", "The formation energy is relative to bcc Li, fcc Ag, fcc Sr (ferromagnetic in r²SCAN, unlike the real metal; the moments lower that metal by about 8 meV per Sr atom), diamond Ge and orthorhombic S₈.", "No moments survive from a start with parallel spins.", "The band gap is direct, at the zone-boundary point k = (0, 0, 1). Here k is in the reciprocal axes of the conventional cell."]}, "run_times": {"relaxation_and_ground_state": ["The learned potential PET-MAD, first guess at the structure, which DFT may not use (8 atoms): 13 s on 4 vCPUs (Intel Xeon).", "r²SCAN single point, 2 runs (8 atoms): 11 s (6×6×6 k-mesh) and 12 s (4×4×4 k-mesh, spin-polarised) on 4 vCPUs.", "r²SCAN relaxation (8 atoms, 4×4×4 k-mesh, 5 steps): 9 s on 4 vCPUs (Intel Xeon).", "r²SCAN single point with band energies, 2 runs (8 atoms, 4×4×4 k-mesh): 9 s (bands at 3 k-points) and 16 s (bands at 54 k-points) on 4 vCPUs (AMD EPYC).", "Together these used 4.7 vCPU-minutes."]}}